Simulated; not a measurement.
{"subject": "A step of wet etching: the Si–As bond of SiH₂(OH)–AsH₂, attacked in water by ClO⁻, as an oxidant, with 3 further water molecules", "context": "The cluster is a free molecule that stands for one site of arsenic-doped silicon, with no lattice to hold it. The etchant is met in alkaline hypochlorite. Clusters and etchants are crossed systematically, so this needn't be a workable etch, and one step's rate isn't a film's etch rate.", "cluster_smiles": "O[SiH2:1][AsH2:2]", "etchant_smiles": "[O-:3][Cl:4]", "numbered_atoms": "1 is the centre, 2 leaves it, and 3 or an atom like it attacks, and parts from 4. Protons on N, O, S and halogens are free to move, so the names are of the starting forms.", "total_charge": -1, "method": {"search": "A learned potential (OrbMol-v2), with a correction for the solvent that we fitted to DFT, searched at random for the complexes, intermediates and saddles, with protons passing directly or by way of the other molecules. It kept only paths on which the named etchant breaks the named bond, though a water may bind the centre too, and which leave the cluster's other bonds whole. So an attack by another of the molecules, on another bond or on a capping group may be faster. Most of that search ran on a quicker network that we taught to copy the potential, which then refined the lowest. All structures are closed shells, so no path by way of radicals, or of the solid's own electrons and holes, was searched.", "structures_and_vibrations": "B3LYP-D4 in PySCF, in a C-PCM continuum of water with SMD's radii (but at least 2 Å for metals), then converged the lowest candidates, followed each saddle downhill to both its ends by relaxations in short steps, and gave the vibrations, by differences of its forces. Its basis is def2-SVP on H to F, and def2-TZVP on heavier atoms without the main groups' f functions, with diffuse functions on N, chalcogens and halogens. Every structure, vibration and energy here is from DFT or beyond. ", "energies": "Final energies are single points by PySCF, in the def2-TZVPD basis with density fitting, in SMD's continuum of water at 25 °C, with SMD18's radii for Br and I and at least 2 Å for each metal. Elements past Kr have def2's scalar-relativistic core potentials, and there is no other relativity, no spin–orbit coupling and no counterpoise correction. The second continuum is C-PCM, with 1.2 times the van der Waals radii (1.32 Å for H, and at least 2.4 Å for metals) and no surface tensions. The values in a vacuum are on the same structures. There most ions with two or more negative charges don't bind their last electrons, which only the basis holds in. CCSD(T) is a composite estimate of its basis limit in a vacuum, with ωB97M-V's solvation energy added: Hartree–Fock in quadruple zeta, MP2's correlation extrapolated from triple and quadruple zeta (both by PySCF), and Psi4's DLPNO-CCSD(T) less its local MP2 in triple zeta, with its normal cut-offs, but for a tight one on pairs and looser ones on triples. The bases are jun-cc-pV(n+d)Z for H, B to F and Al to Cl, cc-pwCVnZ for the d block, and aug-cc-pwCVnZ less its highest diffuse shell for the heavier p block, with core potentials from Cu on. The d block's outer cores and the heavier p block's d shells are correlated, and other cores are frozen. On 14 small reactions of ours, the local approximation was 0.014 eV (0.6% of their mean size) from canonical CCSD(T) on average, and at most 0.04 eV (3%), and bound every complex a little too weakly. ωB97M-V was repeated in def2-QZVPPD, as a check of the basis. Psi4 repeated ωB97M-V as a second code, with PCMSolver's IEF-PCM on the same spheres, in the median of five tilings. It began from PySCF's orbitals in a small basis, and took from PySCF SMD's surface tensions and any core potentials' integrals.", "charges_and_bond_orders": "Charges, Wiberg's bond orders (both in intrinsic atomic orbitals) and frontier levels are ωB97M-V's in SMD. Atoms are numbered by their lines in that point's own structure, and angles are in degrees.", "free_energies": "A free energy adds to each method's energy the zero-point and thermal terms of a rigid rotor and harmonic oscillator, with Grimme's free-rotor entropy for soft modes, at 1 mol/L. Each state is the lowest arrangement that was found for it, with no symmetry number or entropy of conformers, so values are for one bond. Changes of conformer and of hydrogen bonds, the moves of protons away from an intermediate's centre or within the reactants' and products' complexes, and a metal's uptake of water are all taken to be fast.", "barriers_and_rates": "The barrier is the largest rise in free energy along the path, from the separate reactants, their complex, or any intermediate that is reached before that rise's top. B3LYP-D4, with estimated thermal terms, judges which minima off the path are so reached. But where such a minimum seemed deep enough to raise the barrier, and its way in lay within about 30 kJ/mol of that top, ωB97M-V at 25 °C settles it for all methods. Every method's barrier is along the path that is lowest by ωB97M-V, which needn't be its own lowest. Rates are Eyring's, with no tunnelling or recrossing. The continuum is that of pure water at 25 °C at every temperature, which is a rough stand-in for a hot or concentrated bath, and its own entropy is counted in the energy. Bringing molecules together costs a gas's entropy here, so a barrier from the separate reactants probably grows too fast with temperature, by roughly 15 kJ/mol in 100 K, and these rates give no reliable activation energy."}, "known_errors": "These calculations missed their check against measurements, in every method. On 31 measured rates of molecules in water, ωB97M-V's barriers are 13 kJ/mol (17%) off on average, which is over a hundredfold in rate. It orders 49 of 53 clearly different pairs of molecules' rates rightly, but its differences are about as far off as the measured ones are large. Against 19 etch rates of Si, Ge and their compounds, each taken as one site's barrier, it's 27 kJ/mol (30%) off, and orders only 16 of 21 clear pairs rightly, so it doesn't predict selectivities. Its 22 activation energies are 30 kJ/mol (51%) too low on average. No molecule tested an oxidation, fluoride's attack on Si, or any bond of Si or Ge but Si–O, and nothing tested HfO₂, ZrO₂, a low-k film or any III–V compound but AlN. The products' complex is the lowest oxidised form that was found, which may lie further steps beyond the last saddle. The search sought only the transfer of the oxidant's O, and not of its Cl, which may be much faster. In our own tests, three new searches in place of the one, with an earlier and less thorough way of following them up, moved 102 barriers by 4 kJ/mol (6%) on average, 13 of them by over 10, and by at most 26. Converging and vibrating the structures again in a triple-zeta basis on every atom moved 21 smaller cases' barriers by 1.2 kJ/mol (1.4%) on average, and by at most 4. The forces leave out the grid's response. Adding it, on a finer grid, moved 34 structures' free energies by 0.3 kJ/mol on average (0.4% of a typical barrier), and by at most 3.", "separate_reactants": {"about": "The zero of every level is the cluster alone at 1 mol/L, and the etchant together with its waters at 1 mol/L, each in the continuum.", "cluster": {"centre": "Si2", "centre's_charge": 0.97, "centre's_neighbours": [{"atoms": "Si2–As3", "group": "AsH₂, which leaves", "length_ang": 2.373, "bond_order": 0.99, "charge": -0.09}, {"atoms": "Si2–O1", "group": "OH", "length_ang": 1.666, "bond_order": 0.74, "charge": -0.91, "hydrogen_bonds_accepted": 0, "angle_from_the_leaving_atom": 115}, {"atoms": "Si2–H5", "group": "H", "length_ang": 1.487, "bond_order": 0.89, "charge": -0.18, "angle_from_the_leaving_atom": 108}, {"atoms": "Si2–H6", "group": "H", "length_ang": 1.481, "bond_order": 0.92, "charge": -0.17, "angle_from_the_leaving_atom": 110}], "highest_filled_eV": -9.138, "lowest_empty_eV": 1.042}, "etchant_with_its_waters": {"molecules": "OCl⁻ + 3 H₂O", "highest_filled_eV": -9.177, "imaginary_modes_counted_as_real_per_cm": ["35i"]}}, "mechanism": "oxidation in one step", "lowest_path_found": [{"point": "the reactants' complex", "molecules": "AsSiH₅O + OCl⁻ + 3 H₂O", "free_energy_at_25_C_kJ_per_mol": {"ωB97M-V": 18.1, "PBE0-D3(BJ)": 12.7, "r²SCAN-D4": 11.9, "LC-ωPBE-D3(BJ)": 18.2, "CCSD(T)": 19.0, "ωB97M-V in C-PCM": 16.2}, "energy_without_thermal_terms_by_ωB97M-V_kJ_per_mol": -40.1, "centre": "Si2", "centre's_charge": 0.97, "centre's_neighbours": [{"atoms": "Si2–As3", "group": "AsH₂, which leaves", "length_ang": 2.381, "bond_order": 0.95, "charge": -0.11}, {"atoms": "Si2–O1", "group": "OH", "length_ang": 1.651, "bond_order": 0.77, "charge": -0.93, "hydrogen_bonds_accepted": 1, "angle_from_the_leaving_atom": 110}, {"atoms": "Si2–H10", "group": "H", "length_ang": 1.489, "bond_order": 0.89, "charge": -0.18, "angle_from_the_leaving_atom": 107}, {"atoms": "Si2–H11", "group": "H", "length_ang": 1.484, "bond_order": 0.91, "charge": -0.17, "angle_from_the_leaving_atom": 113}], "imaginary_modes_counted_as_real_per_cm": ["26i", "5i"]}, {"point": "saddle 1", "what": "Between the two ends of its descents, Si2–O4 forms, As3–O4 forms, Si2–As3 breaks and O4–Cl5 breaks.", "unstable_mode_per_cm": "99i", "that_mode_mostly_changes": ["Si2–O4"], "free_energy_at_25_C_kJ_per_mol": {"ωB97M-V": 35.5, "PBE0-D3(BJ)": 38.6, "r²SCAN-D4": 32.6, "LC-ωPBE-D3(BJ)": 40.7, "CCSD(T)": 39.7, "ωB97M-V in C-PCM": 34.2}, "energy_without_thermal_terms_by_ωB97M-V_kJ_per_mol": -34.0, "centre": "Si2", "centre's_charge": 0.97, "centre's_neighbours": [{"atoms": "Si2–As3", "group": "AsH₂, which leaves", "length_ang": 2.387, "bond_order": 0.94, "charge": -0.12}, {"atoms": "Si2–O1", "group": "OH", "length_ang": 1.678, "bond_order": 0.73, "charge": -0.91, "hydrogen_bonds_accepted": 0, "angle_from_the_leaving_atom": 121}, {"atoms": "Si2–O4", "group": "O(Cl)", "length_ang": 2.334, "bond_order": 0.18, "charge": -0.72, "hydrogen_bonds_accepted": 2, "angle_from_the_leaving_atom": 81}, {"atoms": "Si2–H10", "group": "H", "length_ang": 1.507, "bond_order": 0.84, "charge": -0.23, "angle_from_the_leaving_atom": 99}, {"atoms": "Si2–H11", "group": "H", "length_ang": 1.483, "bond_order": 0.87, "charge": -0.2, "angle_from_the_leaving_atom": 115}], "other_changing_bonds": [{"atoms": "As3–O4", "length_ang": 3.066, "bond_order": 0}]}, {"point": "the products' complex", "molecules": "AsSiH₅O₂ + Cl⁻ + 3 H₂O", "free_energy_at_25_C_kJ_per_mol": {"ωB97M-V": -352.4, "PBE0-D3(BJ)": -334.9, "r²SCAN-D4": -342.3, "LC-ωPBE-D3(BJ)": -341.8, "CCSD(T)": -348.7, "ωB97M-V in C-PCM": -350.7}, "energy_without_thermal_terms_by_ωB97M-V_kJ_per_mol": -427.5, "centre": "Si2", "centre's_charge": 1.35, "centre's_neighbours": [{"atoms": "Si2–As3", "group": "AsH₂(O), which leaves", "length_ang": 3.149, "bond_order": 0, "charge": 0.59}, {"atoms": "Si2–O1", "group": "OH", "length_ang": 1.643, "bond_order": 0.78, "charge": -0.93, "hydrogen_bonds_accepted": 0}, {"atoms": "Si2–O4", "group": "O(As)", "length_ang": 1.647, "bond_order": 0.75, "charge": -0.94, "hydrogen_bonds_accepted": 1}, {"atoms": "Si2–H10", "group": "H", "length_ang": 1.48, "bond_order": 0.88, "charge": -0.2}, {"atoms": "Si2–H11", "group": "H", "length_ang": 1.479, "bond_order": 0.87, "charge": -0.2}]}], "barrier": {"at_25_C_kJ_per_mol": {"ωB97M-V": 35.5, "PBE0-D3(BJ)": 38.6, "r²SCAN-D4": 32.6, "LC-ωPBE-D3(BJ)": 40.7, "CCSD(T)": 39.7, "ωB97M-V in C-PCM": 34.2}, "range_over_the_methods_kJ_per_mol": 8.1, "that_range_as_percent_of_ωB97M-V's_barrier": 23, "by_ωB97M-V_it_runs": "from the separate reactants to saddle 1", "its_parts_by_ωB97M-V_kJ_per_mol": {"energy_in_a_vacuum": -90.7, "the_continuum": 56.7, "zero_point_energy": 12.9, "thermal_enthalpy": -3.3, "minus_T_times_entropy": 59.9}, "the_same_rise_by_the_structures'_B3LYP-D4_kJ_per_mol": 46.1, "the_same_rise_in_repeats_kJ_per_mol": {"ωB97M-V/def2-QZVPPD": 37.2, "ωB97M-V by Psi4": 35.0}}, "rates": [{"celsius": 25, "barrier_by_ωB97M-V_kJ_per_mol": 35.5, "log10_of_the_rate_per_second_with_1_mol_per_L_of_etchant": {"ωB97M-V": 6.6, "PBE0-D3(BJ)": 6.0, "r²SCAN-D4": 7.1, "LC-ωPBE-D3(BJ)": 5.7, "CCSD(T)": 5.8, "ωB97M-V in C-PCM": 6.8}, "log10_of_the_dilute_rate_constant_from_the_separate_reactants_by_ωB97M-V_L_per_mol_s": 6.6}, {"celsius": 80, "barrier_by_ωB97M-V_kJ_per_mol": 46.3, "log10_of_the_rate_per_second_with_1_mol_per_L_of_etchant": {"ωB97M-V": 6.0, "PBE0-D3(BJ)": 5.6, "r²SCAN-D4": 6.5, "LC-ωPBE-D3(BJ)": 5.3, "CCSD(T)": 5.4, "ωB97M-V in C-PCM": 6.2}}], "another_path": {"mechanism": "oxidation in several steps", "points": ["the reactants' complex", {"point": "saddle 2", "what": "Between the two ends of its descents, Si2–O4 forms.", "unstable_mode_per_cm": "56i", "that_mode_mostly_changes": ["Si2–O4"], "free_energy_at_25_C_kJ_per_mol": {"ωB97M-V": 41.0, "PBE0-D3(BJ)": 42.6, "r²SCAN-D4": 35.9, "LC-ωPBE-D3(BJ)": 46.6, "CCSD(T)": 45.3, "ωB97M-V in C-PCM": 30.8}, "energy_without_thermal_terms_by_ωB97M-V_kJ_per_mol": -26.8, "centre": "Si2", "centre's_charge": 1.01, "centre's_neighbours": [{"atoms": "Si2–As3", "group": "AsH₂, which leaves", "length_ang": 2.413, "bond_order": 0.88, "charge": -0.18}, {"atoms": "Si2–O1", "group": "OH", "length_ang": 1.655, "bond_order": 0.76, "charge": -0.93, "hydrogen_bonds_accepted": 0, "angle_from_the_leaving_atom": 99}, {"atoms": "Si2–O4", "group": "O(Cl)", "length_ang": 2.506, "bond_order": 0.14, "charge": -0.73, "hydrogen_bonds_accepted": 2, "angle_from_the_leaving_atom": 177}, {"atoms": "Si2–H10", "group": "H", "length_ang": 1.48, "bond_order": 0.88, "charge": -0.2, "angle_from_the_leaving_atom": 106}, {"atoms": "Si2–H11", "group": "H", "length_ang": 1.481, "bond_order": 0.88, "charge": -0.2, "angle_from_the_leaving_atom": 101}]}, {"point": "intermediate 1", "what": "an adduct", "molecules": "AsSiH₅O₂Cl⁻ + 3 H₂O", "free_energy_at_25_C_kJ_per_mol": {"ωB97M-V": 24.3, "PBE0-D3(BJ)": 26.7, "r²SCAN-D4": 20.4, "LC-ωPBE-D3(BJ)": 30.0, "CCSD(T)": 27.4, "ωB97M-V in C-PCM": 18.0}, "energy_without_thermal_terms_by_ωB97M-V_kJ_per_mol": -46.4, "centre": "Si2", "centre's_charge": 0.97, "centre's_neighbours": [{"atoms": "Si2–As3", "group": "AsH₂, which leaves", "length_ang": 2.428, "bond_order": 0.87, "charge": -0.16}, {"atoms": "Si2–O1", "group": "OH", "length_ang": 1.784, "bond_order": 0.54, "charge": -0.92, "hydrogen_bonds_accepted": 1, "angle_from_the_leaving_atom": 91}, {"atoms": "Si2–O4", "group": "O(Cl)", "length_ang": 1.909, "bond_order": 0.42, "charge": -0.72, "hydrogen_bonds_accepted": 1, "angle_from_the_leaving_atom": 83}, {"atoms": "Si2–H10", "group": "H", "length_ang": 1.486, "bond_order": 0.88, "charge": -0.21, "angle_from_the_leaving_atom": 121}, {"atoms": "Si2–H11", "group": "H", "length_ang": 1.49, "bond_order": 0.88, "charge": -0.2, "angle_from_the_leaving_atom": 121}]}, {"point": "saddle 3", "what": "Between the two ends of its descents, As3–O4 forms, Si2–As3 breaks and O4–Cl5 breaks.", "unstable_mode_per_cm": "298i", "that_mode_mostly_changes": ["O4–Cl5", "As3–O4"], "free_energy_at_25_C_kJ_per_mol": {"ωB97M-V": 49.6, "PBE0-D3(BJ)": 39.8, "r²SCAN-D4": 18.0, "LC-ωPBE-D3(BJ)": 67.6, "CCSD(T)": 46.2, "ωB97M-V in C-PCM": 42.8}, "energy_without_thermal_terms_by_ωB97M-V_kJ_per_mol": -20.3, "centre": "Si2", "centre's_charge": 1.04, "centre's_neighbours": [{"atoms": "Si2–As3", "group": "AsH₂, which leaves", "length_ang": 2.502, "bond_order": 0.73, "charge": -0.14}, {"atoms": "Si2–O1", "group": "OH", "length_ang": 1.767, "bond_order": 0.56, "charge": -0.9, "hydrogen_bonds_accepted": 1, "angle_from_the_leaving_atom": 87}, {"atoms": "Si2–O4", "group": "O(Cl)", "length_ang": 1.797, "bond_order": 0.5, "charge": -0.68, "hydrogen_bonds_accepted": 1, "angle_from_the_leaving_atom": 77}, {"atoms": "Si2–H10", "group": "H", "length_ang": 1.489, "bond_order": 0.87, "charge": -0.22, "angle_from_the_leaving_atom": 133}, {"atoms": "Si2–H11", "group": "H", "length_ang": 1.489, "bond_order": 0.88, "charge": -0.21, "angle_from_the_leaving_atom": 112}], "other_changing_bonds": [{"atoms": "As3–O4", "length_ang": 2.732, "bond_order": 0.12}, {"atoms": "O4–Cl5", "length_ang": 1.866, "bond_order": 0.84}]}, "the products' complex"], "barrier_at_25_C_kJ_per_mol": {"ωB97M-V": 49.6, "PBE0-D3(BJ)": 42.6, "r²SCAN-D4": 35.9, "LC-ωPBE-D3(BJ)": 67.6, "CCSD(T)": 46.2, "ωB97M-V in C-PCM": 42.8}}, "net_reaction": {"about": "That bond's reaction with the neutral reagent, between separate molecules in the continuum with no explicit water, each at 1 mol/L but for water, which is pure. The path's own products may differ from these, as by taking up water. Against eight measured equilibria, ωB97M-V's net reactions are 28 kJ/mol (109%) too favourable for the four in which HF replaces a borate's OH, and 6 (47%) off on average for the rest.", "smiles": "OCl + O[SiH2][AsH2] >> Cl + O[SiH2]O[AsH2]", "free_energy_at_25_C_kJ_per_mol": {"ωB97M-V": -303.5, "PBE0-D3(BJ)": -283.2, "r²SCAN-D4": -293.2, "LC-ωPBE-D3(BJ)": -298.7, "CCSD(T)": -302.1, "ωB97M-V in C-PCM": -299.3}, "energy_without_thermal_terms_by_ωB97M-V_kJ_per_mol": -308.7}, "starts_in_the_search": 7216, "series": ["SiH₂(OH) bound to a dopant, in which what changes is the group that leaves", "SiH₂(OH)–AsH₂ with each etchant"], "structures_ang": {"the separate cluster": ["O -0.643 0.157 1.534", "Si -0.761 0.339 -0.118", "As 1.219 -0.132 -1.340", "H -0.331 -0.695 1.877", "H -1.839 -0.531 -0.658", "H -1.136 1.759 -0.305", "H 2.106 0.590 -0.330", "H 1.386 -1.488 -0.660"], "the reactants' complex": ["O -1.506 -0.636 -0.152", "Si -0.771 -1.507 -1.346", "As 1.596 -1.388 -1.124", "O -0.648 1.743 0.170", "Cl -1.907 2.882 0.219", "O -0.632 -1.178 2.504", "O 1.068 2.168 -1.844", "O 0.536 1.381 2.514", "H -1.210 0.342 -0.036", "H -1.111 -0.976 -2.695", "H -1.293 -2.892 -1.238", "H 1.813 -2.435 -2.214", "H 1.642 -2.413 0.003", "H -1.007 -1.112 1.602", "H -0.164 -0.320 2.609", "H 0.413 2.041 -1.103", "H 1.582 1.345 -1.838", "H 0.111 1.582 1.629", "H 1.489 1.374 2.339"], "saddle 1": ["O -2.657 -0.359 -0.921", "Si -1.624 -1.604 -0.477", "As 0.609 -1.723 -1.312", "O -0.656 0.074 0.825", "Cl -1.538 0.491 2.227", "O 2.572 2.046 0.727", "O -0.007 2.347 -0.411", "O 1.795 -0.471 1.755", "H -2.408 0.493 -0.530", "H -2.244 -2.680 -1.331", "H -1.801 -2.159 0.887", "H 0.900 -0.231 -1.336", "H 0.159 -1.755 -2.770", "H 1.721 2.246 0.278", "H 2.411 1.158 1.117", "H 0.035 2.138 -1.355", "H -0.286 1.491 0.024", "H 2.151 -1.179 1.197", "H 0.870 -0.323 1.404"], "the products' complex": ["O -1.871 -1.146 -1.109", "Si -0.558 -0.775 -2.024", "As -0.586 2.356 -1.688", "O 0.153 0.645 -1.584", "Cl -1.439 -1.909 1.834", "O 1.692 -2.139 1.164", "O -0.283 0.968 2.382", "O 1.852 0.608 0.608", "H -1.736 -1.392 -0.156", "H -1.071 -0.681 -3.408", "H 0.503 -1.796 -1.888", "H -0.934 2.444 -0.201", "H 0.761 3.038 -1.476", "H 0.736 -2.163 1.382", "H 1.846 -1.192 0.944", "H -0.867 1.599 1.933", "H -0.708 0.090 2.234", "H 1.341 0.632 -0.232", "H 1.167 0.813 1.285"], "saddle 2": ["O 0.771 -1.358 0.132", "Si -0.243 -1.221 -1.169", "As 0.117 -3.398 -2.145", "O -0.756 1.009 -0.146", "Cl -1.910 1.793 -1.109", "O 1.464 2.370 0.146", "O 1.348 0.432 2.164", "O -1.432 0.807 2.372", "H 0.900 -0.642 0.800", "H 0.147 -0.241 -2.207", "H -1.699 -1.261 -0.898", "H 1.422 -3.024 -2.845", "H -0.728 -3.079 -3.378", "H 0.579 1.923 -0.036", "H 1.243 3.274 0.413", "H 0.415 0.567 2.443", "H 1.532 1.206 1.586", "H -1.278 0.876 1.378", "H -1.892 -0.035 2.500"], "intermediate 1": ["O 0.425 2.105 -0.832", "Si 1.118 0.462 -0.789", "As 0.848 0.344 1.621", "O 1.683 -1.349 -0.574", "Cl 2.041 -2.179 -2.047", "O -2.146 1.843 -0.009", "O -0.524 -2.658 0.390", "O -2.704 -0.929 -0.164", "H 0.916 2.768 -0.323", "H 0.054 -0.010 -1.712", "H 2.430 0.815 -1.401", "H 2.035 -0.547 1.969", "H 1.642 1.630 1.845", "H -2.154 2.064 0.935", "H -1.206 2.002 -0.293", "H -0.424 -2.692 1.354", "H 0.304 -2.219 0.072", "H -1.905 -1.460 0.046", "H -2.432 0.012 -0.090"], "saddle 3": ["O 0.699 2.171 -0.456", "Si 1.355 0.557 -0.745", "As 1.395 0.260 1.739", "O 1.710 -1.195 -0.551", "Cl 2.110 -2.109 -2.128", "O -1.945 2.001 0.139", "O -0.628 -2.514 0.093", "O -2.660 -0.647 -0.518", "H 1.180 2.712 0.189", "H 0.317 0.324 -1.788", "H 2.686 0.948 -1.285", "H -0.123 0.183 1.857", "H 1.585 -1.227 1.997", "H -2.024 2.101 1.099", "H -0.976 2.111 -0.048", "H -0.631 -2.618 1.056", "H 0.230 -2.062 -0.100", "H -1.921 -1.251 -0.285", "H -2.359 0.254 -0.266"]}, "run_times": ["search by a learned potential (OrbMol-v2) plus a model of solvation, 2 runs (11 to 19 atoms): 164 to 1,034 s each on 16 vCPUs (AMD EPYC, Intel Xeon).", "convergence of saddles, with the descents to their ends, by B3LYP-D4 in C-PCM water, in PySCF, 3 runs (19 atoms): 474 to 2,808 s each on 8 vCPUs (AMD EPYC).", "relaxation of the lowest candidates by B3LYP-D4 in C-PCM water, in PySCF, 3 runs (19 atoms): 315 to 417 s each on 8 vCPUs (AMD EPYC, Intel Xeon).", "vibrations by B3LYP-D4 in C-PCM water, in PySCF, 6 runs (19 atoms): 380 to 577 s each on 16 vCPUs (AMD EPYC, Intel Xeon).", "def2-TZVPD single points in PySCF, in four functionals in SMD water, and in ωB97M-V also in C-PCM and a vacuum, 12 runs (2 to 19 atoms): 9 to 714 s each on 4 vCPUs (AMD EPYC).", "search by a learned potential (OrbMol-v2) plus a model of solvation, 4 runs (2 to 9 atoms): 9 to 171 s each on 4 vCPUs (AMD EPYC).", "relaxation of the lowest candidates by B3LYP-D4 in C-PCM water, in PySCF, 5 runs (2 to 11 atoms): 16 to 142 s each on 4 vCPUs (AMD EPYC, Intel Xeon).", "vibrations by B3LYP-D4 in C-PCM water, in PySCF, 5 runs (2 to 11 atoms): 7 to 135 s each on 4 vCPUs (AMD EPYC, Intel Xeon).", "ωB97M-V/def2-QZVPPD single point in SMD water, in PySCF, 6 runs (19 atoms): 193 to 393 s each on 8 vCPUs (AMD EPYC, Intel Xeon).", "ωB97M-V/def2-QZVPPD single point in SMD water, in PySCF, 2 runs (8 to 11 atoms): 36 to 97 s each on 4 vCPUs (AMD EPYC)."]}